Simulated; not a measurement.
{"formula": "Sr3(BO3)As", "space_group": "P6_3/mmc", "property": "Seebeck coefficient against doping and temperature", "of": {"carriers": "holes"}, "method": {"name": "Boltzmann equation at a constant relaxation time, on r²SCAN's bands with spin–orbit coupling", "program": "The DFT code and BoltzTraP2 26.3.1", "known_error": "In our only tests with gaps over 1 eV in r²SCAN, on three oxides and TiCoSb, whose gaps reach 2.2 eV, it fell short of all 14 measured coefficients, typically by a third. Our checks add no k-points between the lines that a note describes, so a value can occasionally be off by several times what they show, above all where many bands cross near an edge, as in a supercell."}, "notes": ["Each mass is that of one parabolic band with as many holes and the same conductivity or Seebeck coefficient.", "While one sign of carrier conducts, the coefficient depends on how the relaxation time changes with energy, and not on its length. The second set of values has scattering in proportion to the density of states, which in doped crystals missed measurements by more, nearly always falling short, and sometimes had the wrong sign.", "The highest power factor is sought among the dopings of 10¹⁷ to 10²¹ per cm³ that give the coefficient the carriers' own sign, and leave the Fermi level within 0.5 eV of the gap.", "Doping only moves the Fermi level in the static crystal's bands, which is crude at 10²¹ per cm³. Phonon drag and polarons are left out, and whether the crystal can be so doped or so heated isn't calculated.", "The remaining notes are on the crystal's structure and ground state.", "The gap in r²SCAN is typically 20 to 30% too narrow, by our tests."], "caution": "Some of these results are doubtful; see the notes after them.", "structure": {"cell": {"a": 5.282, "c": 12.999}, "sites": [["Sr", "2b", 0, 0, 0.25], ["Sr", "4f", "1/3", "2/3", 0.6037], ["B", "2c", "1/3", "2/3", 0.25], ["As", "2a", 0, 0, 0], ["O", "6h", 0.4841, 0.9682, 0.25]], "relaxed_in": "r²SCAN", "starting_structure": "a calculated one, made by putting other elements into a structure from the Materials Project or the Crystallography Open Database and relaxing it with the learned potential PET-OMat"}, "values": {"net_doping_per_cm3": [1e+18, 1e+19, 1e+20, 1e+21], "seebeck_coefficient_microvolt_per_K": {"300 K": [692, 494, 295, 95], "600 K": [740, 541, 343, 143], "900 K": [777, 578, 380, 183]}, "seebeck_coefficient_with_scattering_by_density_of_states_microvolt_per_K": {"300 K": [696, 498, 299, 94], "600 K": [729, 531, 331, 123], "900 K": [754, 556, 357, 154]}, "seebeck_coefficient_by_axis_microvolt_per_K": {"a": {"300 K": [685, 486, 287, 85], "600 K": [770, 572, 375, 198], "900 K": [856, 658, 460, 276]}, "c": {"300 K": [693, 495, 296, 95], "600 K": [738, 539, 340, 139], "900 K": [769, 571, 372, 174]}}, "conductivity_over_relaxation_time_1e18_per_ohm_m_s": {"300 K": [0.024, 0.24, 2.4, 22], "600 K": [0.02, 0.2, 2.0, 18], "900 K": [0.016, 0.16, 1.6, 14]}, "conductivity_over_relaxation_time_by_axis_1e18_per_ohm_m_s": {"a": {"300 K": [0.0022, 0.022, 0.22, 1.9], "600 K": [0.0019, 0.019, 0.19, 1.8], "900 K": [0.002, 0.02, 0.2, 2.0]}, "c": {"300 K": [0.067, 0.67, 6.7, 63], "600 K": [0.056, 0.56, 5.6, 50], "900 K": [0.043, 0.43, 4.3, 38]}}, "fermi_level_below_the_valence_band_top_eV": {"300 K": [-0.16, -0.1, -0.03, 0.06], "600 K": [-0.35, -0.23, -0.11, 0.03], "900 K": [-0.57, -0.39, -0.21, -0.01]}, "conductivity_mass_in_electron_masses": {"300 K": [1.2, 1.2, 1.2, 1.3], "600 K": [1.4, 1.4, 1.4, 1.6], "900 K": [1.8, 1.8, 1.8, 2.0]}, "seebeck_mass_in_electron_masses": {"300 K": [4.7, 4.7, 4.5, 3.4], "600 K": [3.4, 3.4, 3.3, 2.8], "900 K": [3.0, 3.0, 3.0, 2.8]}, "highest_power_factor_over_relaxation_time_1e10_W_per_m_K2_s": {"300 K": 28, "600 K": 40, "900 K": 47}, "doping_at_that_power_factor_per_cm3": {"300 K": 4e+20, "600 K": 6e+20, "900 K": 9e+20}, "seebeck_coefficient_at_that_power_factor_microvolt_per_K": {"300 K": 178, "600 K": 186, "900 K": 190}, "gap_of_these_bands_eV": 2.47}, "ground_state": {"method": "r²SCAN", "program": "dft", "energy_above_hull_meV_per_atom": 0, "magnetic_order": "none"}, "notes_on_the_results": {"notes": ["The bands have a gap of 2.47 eV, against a gap of 2.48 eV without spin–orbit coupling.", "The sums count the calculated bands' states within 1.2 eV of the band edges, with BoltzTraP2's limit on the Fermi function's argument (fd._FD_XMAX) set to 60. For the second set, our script finds the mean squared velocity at each energy in bins of 0.005 meV, on up to eight randomly shifted k-meshes.", "BoltzTraP2 interpolated the bands from 448 k-points that symmetry leaves distinct, and misses further points near the edges by about 1 meV. The crystal's lattice planes lie up to 13.0 Å apart, so each k-point near a band edge was put on a line of 12 across the zone, at right angles to those planes. As a check, the sums were repeated with lines of half as many, and with a Fourier series that is smoother from one line to the next, each time with other random shifts. That changes the given tables of Seebeck coefficients and conductivities by 1% or less, with a coefficient's size taken as at least 86 μV/K and at most 500.", "The values without an axis are for grains of all orientations side by side. It can conduct under 5% as well in the plane of a and b as it does at best, so the coefficient there is of little use."]}, "run_times": {"this_property": ["r²SCAN+SOC single point with band energies, 3 runs (16 atoms, 50 k-points): from 13 s (bands at 16 k-points) to 40 s (bands at 72 k-points) on 16 vCPUs (AMD EPYC), summing to 90 s.", "r²SCAN+SOC single point with band energies, 2 runs (16 atoms, 50 k-points): 2.6 min (bands at 149 k-points) and 3.1 min (bands at 148 k-points) on 16 vCPUs (Intel Xeon).", "BoltzTraP2, band interpolation and Boltzmann transport, 3 runs (16 atoms, 12 bands): from 20 s to 25 s (both of those: 448 irreducible k-points) on 4 vCPUs (AMD EPYC), summing to 67 s.", "Together these used 2.0 vCPU-hours."]}}